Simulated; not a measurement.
{"formula": "Ba2SrYSe4", "space_group": "P2/m", "property": "electric field gradients and quadrupole couplings", "method": {"name": "r²SCAN+rVV10", "program": "dft", "known_error": "In our tests on 74 crystals, 83 quadrupole couplings of various elements lay typically 10% from the measured ones, and within 25% four times in five, though small ones can be far off."}, "notes": ["The gradients are for atoms at rest. Vzz is the tensor's principal value of largest size. A coupling is the size of eQVzz/h, for the isotope's tabulated quadrupole moment Q (Stone, IAEA, INDC(NDS)-0833, 2021). A site's number counts its element's sites in the structure's order."], "caution": "Some of these results are doubtful; see the notes after them.", "values": {"sites": {"Ba1": {"Vzz_1e21_V_per_m2": -3.54, "asymmetry": 0.38, "Vzz_axis": "at 47° to its shortest bond (to Se)", "isotope": "137Ba", "quadrupole_coupling_size_MHz": 20.2, "highest_NQR_line_MHz": 10.4}, "Ba2": {"Vzz_1e21_V_per_m2": -5.41, "asymmetry": 0.44, "Vzz_axis": "at 49° to its shortest bond (to Se)", "isotope": "137Ba", "quadrupole_coupling_size_MHz": 30.9, "highest_NQR_line_MHz": 15.9}, "Sr": {"Vzz_1e21_V_per_m2": 1.83, "asymmetry": 0.45, "isotope": "87Sr", "quadrupole_coupling_size_MHz": 13.5, "highest_NQR_line_MHz": 2.21}, "Y": {"Vzz_1e21_V_per_m2": 1.32, "asymmetry": 0.81}, "Se1": {"Vzz_1e21_V_per_m2": 4.84, "asymmetry": 0.16}, "Se2": {"Vzz_1e21_V_per_m2": -4.94, "asymmetry": 0.37}}}, "structure": {"cell": {"a": 7.625, "b": 4.381, "c": 7.764, "beta": 108.9}, "sites": [["Ba", "1a", 0, 0, 0], ["Ba", "1e", 0.5, 0.5, 0], ["Sr", "1f", 0, 0.5, 0.5], ["Y", "1g", 0.5, 0, 0.5], ["Se", "2m", 0.2552, 0, 0.7243], ["Se", "2n", 0.2718, 0.5, 0.2813]], "relaxed_in": "r²SCAN+rVV10", "starting_structure": "a calculated one from the Alexandria database"}, "ground_state": {"method": "r²SCAN+rVV10", "program": "dft", "energy_above_hull_meV_per_atom": 26, "magnetic_order": "none"}, "notes_on_the_results": {"notes": ["At Sr, Y, Se1 and Se2, a coarser mesh of k-points may change the gradient by up to a quarter, or by 0.04 × 10²¹ V/m² where it is small.", "Where the asymmetry is near 1, Vzz's sign and axis say little."]}, "run_times": {"this_property": ["r²SCAN+rVV10 single point with electric field gradients, 2 runs (8 atoms): 22 s (784 k-points) and 36 s (1,620 k-points) on 16 vCPUs (AMD EPYC)."]}}